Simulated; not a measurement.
{"formula": "TeSe2", "space_group": "R-3m", "property": "point defect", "of": {"defect": "interstitial Se"}, "method": {"name": "r²SCAN+rVV10 supercell at one k-point, searched from several starting structures in PBEsol, corrected for its size, and set against HSE06's band edges", "program": "VASP 6.6.1, with our DFT code for the band edges and the permittivity, and pydefect 0.10.1 for the correction", "known_error": "This sort of defect wasn't checked systematically, but donors' levels deeper than 0.1 eV were 0.4 eV from measured ones on average, and anion vacancies' 0.6 eV; formation energies were 0.5 eV off for Schottky and Frenkel pairs, nearly all in halides, and a like calculation of neutral oxygen vacancies was 0.8 eV off."}, "notes": ["Only the nearest neighbours are listed, so longer bonds may be left out.", "The remaining notes are on the crystal's structure and ground state.", "The ground state's two gaps alone don't show whether spin–orbit coupling has inverted the bands.", "With spin–orbit coupling a gap in r²SCAN+rVV10 is usually too narrow, unless the bands are inverted, so it needn't be nearer the real one than the gap without."], "caution": "Some of these results are doubtful; see the notes after them.", "values": {"host_band_gap_eV": 0.41, "stable_charges": [2, 1, 0], "transition_levels": [{"charges": "+2/+1", "above_valence_band_eV": 0.4, "below_conduction_band_eV": 0.0, "kind": "shallow donor"}, {"charges": "+1/0", "above_valence_band_eV": 0.41, "below_conduction_band_eV": 0.0, "kind": "shallow donor"}], "formation_energy_with_fermi_level_at_valence_band_top_eV": {"+2": 0.5, "+1": 0.9, "0": 1.31}, "formation_energy_with_fermi_level_in_mid_gap_eV": 0.91, "growth_for_these_energies": {"favours_the_defect": "most", "chemical_potentials_from_elements_at_0_K_eV": {"Se": 0.0}, "in_equilibrium_with": ["the phases into which the crystal would decompose, in its place", "elemental Se"]}}, "structure": {"cell": {"a": 3.937, "c": 18.792}, "sites": [["Te", "3a", 0, 0, 0], ["Se", "6c", 0, 0, 0.2448]], "relaxed_in": "r²SCAN+rVV10", "starting_structure": "a calculated one from the Alexandria database"}, "ground_state": {"method": "r²SCAN+rVV10", "program": "our DFT code", "energy_above_hull_meV_per_atom": 19, "magnetic_order": "none"}, "notes_on_the_results": {"notes": ["Charges from +2 to −2 were calculated, in a supercell of 48 atoms whose images lie 11.0 Å apart. There, at one mean-value k-point, away from Γ, VASP relaxed 21 defect structures with PBEsol, and then, with r²SCAN+rVV10, the best at each charge that the defect held. A relaxation stops, often at its first step in the second functional, once it is predicted to gain under 4 meV more in the first or 8 meV in the second, and that gain is counted. One that runs out of steps may have up to 50 meV left. The size correction (after Kumagai and Oba) uses a static permittivity of 10 to 165 by axis, from our DFT code's perturbation theory with r²SCAN. That functional gives this crystal a direct gap of only 0.25 eV, so the permittivity is a rough one, from a coarse k-mesh that avoids the points of high symmetry.", "Aligned by the mean electrostatic potential, HSE06's valence-band top lies 0.11 eV below r²SCAN+rVV10's, and its conduction-band bottom 0.08 eV above r²SCAN+rVV10's, whose gap is 0.22 eV with the supercell's settings. These values leave out spin–orbit coupling, which narrows the ground state's gap by 0.12 eV. Unless it is said below, a deep level stays put while those edges move, so its depth changes by that edge's shift.", "The level (+2/+1) is shallow: no deeper state of its electron was found by a search that began in PBEsol, and a hydrogen-like model with a calculated band mass of 0.12 free-electron masses binds it by under 0.01 eV. The level (+1/0) is shallow: no deeper state of its electron was found by a search that began in PBEsol, and a hydrogen-like model with a calculated band mass of 0.12 free-electron masses binds it by under 0.01 eV.", "At a charge of +2, it has 2 Se at 2.35 to 2.42 Å, and one Se atom has moved 1.2 Å away from it.", "At a charge of 0 it or the atoms near it can rearrange, but the best such structure that was found misses being stable by 0.08 eV where it comes nearest: it has 1 Se at 2.37 Å and 1 Te at 2.76 Å, and one Se atom has moved 1.4 Å away from it.", "These energies put the crystal 15 meV per atom above its competing phases of other formulas, which is within the functional's error, so it is taken as level with them, which narrows the chemical potentials' range or fixes them.", "With the Fermi level at the valence-band top, the formation energy is 2.67 eV at a charge of −1 and 3.45 eV at −2. By these runs those charges are never stable, and in a larger cell the defect may not keep them.", "The remaining notes are on the crystal's structure and ground state.", "The crystal lies 19 meV per atom above another structure of this formula, one from the Materials Project in space group C2, whose strongest bonds, judged by their lengths, form chains.", "In r²SCAN+rVV10, a gap as narrow as this crystal's is often half the real one, or less."]}, "run_times": {"this_property": ["Our DFT code, r²SCAN single point, 2 runs (3 atoms): 6 s (108 k-points) and 6 s (500 k-points) on 4 vCPUs (AMD EPYC).", "Our DFT code, r²SCAN single point with band energies, 5 runs (3 atoms, 256 k-points): from 5 s (bands at 15 k-points) to 9 s (bands at 156 k-points) on 4 vCPUs (AMD EPYC), summing to 31 s.", "Our DFT code, HSE06 single point with band energies, 2 runs (3 atoms, 196 k-points, bands at 3 k-points): 26 to 27 s each on 16 vCPUs (AMD EPYC).", "Our DFT code, r²SCAN DFPT permittivity and Born charges with their ground state (3 atoms, 108 k-points): 91 s on 4 vCPUs (AMD EPYC).", "Our DFT code, r²SCAN DFPT Γ-point phonons with their ground state (3 atoms, 108 k-points): 2.6 min on 4 vCPUs (AMD EPYC).", "pydefect, finite-size charge corrections, 27 runs: 3 to 13 s each on 4 vCPUs, summing to 2.2 min.", "Its runs, timed or not, include those on the perfect crystal, and any on an element, but not those behind its hull of competing phases."]}}